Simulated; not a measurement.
{"formula": "Mg6VO8", "space_group": "Fm-3m", "property": "lattice thermal conductivity", "of": {"temperature_K": 300}, "method": {"name": "harmonic phonons by finite displacements in r²SCAN+U", "program": "Our DFT code for the forces and phonopy 4.13 for the interpolation, with our own scripts for the force constants and sums", "known_error": "In our tests of r²SCAN, 11 of 136 crystals with a measured structure had an imaginary mode, and in 7 crystals whose lowest mode was at 20i to 73i cm⁻¹, VASP's lay within 9 cm⁻¹ of it."}, "notes": ["Its magnetic state has less symmetry than its space group, as has any distortion that comes with it, which can split modes, and where it makes two kinds of one named point, the softer is listed.", "The remaining notes are on the crystal's structure and ground state.", "r²SCAN+U can choose the wrong magnetic order, or give one to a crystal that really has none.", "A U can give moments to a compound with one d electron that really has none, as it does the metal SrVO₃, and VO₂, whose ions really pair."], "caution": "Some of these results are doubtful; see the notes after them.", "structure": {"cell": {"a": 8.399}, "sites": [["Mg", "24d", 0, 0.25, 0.25], ["V", "4a", 0, 0, 0], ["O", "8c", 0.25, 0.25, 0.25], ["O", "24e", 0.2305, 0, 0]], "relaxed_in": "r²SCAN+U (U = 1 eV on V)", "starting_structure": "a calculated one from the Alexandria database"}, "values": {"conductivity_W_per_m_K": null}, "ground_state": {"method": "r²SCAN+U", "program": "our DFT code", "energy_above_hull_meV_per_atom": 25, "magnetic_order": "ferromagnetic", "kind_of_order_is_decided_in_this_method": false}, "notes_on_the_results": {"notes": ["No conductivity was calculated, since the Boltzmann equation needs every phonon to be real.", "There are imaginary modes at 4 of the 5 wavevectors that were calculated. The lowest calculated mode is 283i cm⁻¹ at X. It has 74% of its kinetic energy on O and 26% on Mg. O moves furthest. So the crystal, as calculated, would distort at 0 K.", "Its d or f orbitals are ordered, and how its modes split depends on which of their states the search found.", "The remaining notes are on the crystal's structure and ground state.", "The magnetic order is undecided, since the lowest states are too close to rank with confidence.", "The gap depends on the order: in r²SCAN+U and on the same k-points, another state, with opposed spins and no net moment, has a gap that is 0.26 eV wider."]}, "run_times": {"this_property": ["Our DFT code, r²SCAN+U single point (15 atoms, 6×6×6 k-mesh, spin-polarised): 26 s on 4 vCPUs (AMD EPYC).", "Our DFT code, r²SCAN+U single point, 69 runs (spin-polarised): from 31 s (15 atoms, 6×6×6 k-mesh) to 2.3 min (30 atoms, 108 k-points) on 16 vCPUs (AMD EPYC), summing to 78 min.", "Our DFT code, PBEsol+U single point, 4 runs (15 atoms, spin-polarised): from 7 s (48 k-points, light settings) to 11 s (72 k-points) on 4 vCPUs (AMD EPYC), summing to 37 s.", "Our DFT code, PBEsol+U search for the lowest filling of the orbitals, 2 runs (15 atoms, 16 k-points, spin-polarised, light settings): 4 to 41 s each on 4 vCPUs (AMD EPYC).", "Our DFT code, PBEsol+U relaxation (15 atoms, 72 k-points, spin-polarised, 6 steps): 19 s on 4 vCPUs (AMD EPYC).", "Our DFT code, PBEsol+U relaxation (15 atoms, 245 k-points, spin-polarised, 2 steps): 9 s on 16 vCPUs (AMD EPYC).", "Our DFT code, PBEsol+U single point with band energies (15 atoms, 245 k-points, bands at 94 k-points, spin-polarised): 9 s on 16 vCPUs (AMD EPYC).", "Our DFT code, PBEsol+U single point with band energies, 2 runs (15 atoms, 245 k-points, spin-polarised): 18 s (bands at 14 k-points) and 19 s (bands at 15 k-points) on 4 vCPUs (AMD EPYC).", "Our DFT code, PBEsol+U DFPT permittivity and Born charges with their ground state (15 atoms, 144 k-points, spin-polarised): 2.9 min on 16 vCPUs (AMD EPYC).", "phonopy, phonon spectrum and thermal properties from given force constants (15 atoms): 10 s on 4 vCPUs (AMD EPYC).", "phonopy, phonon density of states from given force constants (15 atoms): 6 s on 4 vCPUs (AMD EPYC).", "Together these used 22 vCPU-hours."]}}